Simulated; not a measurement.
{"formula": "Rb4Sm3NpS8", "space_group": "R-3m", "property": "magnetic ground state among collinear orders", "method": {"name": "r²SCAN+rVV10", "program": "our DFT code", "known_error": "On compounds of Ce, Yb and the actinides in our tests, it told rightly whether a magnet has a net moment or is an antiferromagnet in 29 of 41, and gave moments to 30 of 43 that have no magnetic order."}, "notes": ["The moments are spins alone, and a site's is that within a sphere whose radius is about 0.4 of its atom's shortest bond.", "The values with spin–orbit coupling rest on a further run, with no atom moved and the spins started along c. All the others leave it out. That run, and the one without it on the same k-points, are VASP's in r²SCAN, since our DFT code can't add it with our PAW files that hold 4f electrons in the core. VASP's hold them there too. A small change in an actinide's spin doesn't show that the coupling matters little.", "Sm is calculated as trivalent, with its 4f electrons held in the core, so their moment and levels are left out. Its PAW file is pslibrary's, regenerated with an added f projector that was set by agreement with VASP.", "Sm's empty 4f level may really lie below the conduction band, and narrow the gap.", "A partly filled 5f shell has several states in r²SCAN, and a calculation can end in one that is up to 0.1 eV per atom above the lowest, with another gap and another ranking of the magnetic orders.", "The moments on neptunium are the spins alone, without the orbital moment, which opposes the spin and is usually as large or larger. The real moments on neptunium, and their order, may be quite different, or they may vanish.", "r²SCAN puts the filled 5f levels of neptunium too high and the empty ones too low, so the real gap may be much wider than r²SCAN's.", "With spin–orbit coupling a gap in r²SCAN+rVV10 is usually too narrow, so it needn't be nearer the real one than the gap without.", "The ground state's values with spin–orbit coupling are our DFT code's without it, plus the changes that VASP finds in r²SCAN, since our DFT code can't add it with our PAW files that hold 4f electrons in the core."], "caution": "Some of these results are doubtful; see the notes after them.", "values": {"magnetic_order_without_4f_moments": "ferromagnetic", "kind_of_order_is_decided_in_this_method": false, "net_moment_without_4f_moments_μB_per_formula_unit": 4.0, "magnetisation_without_4f_moments_T": 0.1, "site_moments_without_4f_moments_μB": {"Np": 3.63}, "with_spin_orbit": {"sizes_of_spin_moments_without_4f_moments_μB": {"Np": 3.53}, "net_spin_moment_without_4f_moments_μB_per_formula_unit": 3.87}, "without_it_on_the_same_k_points": {"sizes_of_spin_moments_without_4f_moments_μB": {"Np": 3.62}, "net_spin_moment_without_4f_moments_μB_per_formula_unit": 4.0}, "list_of_orders": [{"order": "parallel spins", "energy_meV_per_magnetic_atom": 0}, {"order": "spins opposed in none of the Np–Np pairs at 8.28 Å and all at 8.99 Å", "energy_meV_per_magnetic_atom": 0.0}, {"order": "spins opposed in 1/3 of the Np–Np pairs at 8.28 Å and 5/6 at 8.99 Å", "energy_meV_per_magnetic_atom": 6.7}, {"order": "spins opposed in 2/3 of the Np–Np pairs at 8.28 Å and 2/3 at 8.99 Å", "energy_meV_per_magnetic_atom": 10.5}]}, "structure": {"cell": {"a": 8.283, "c": 22.849}, "sites": [["Rb", "3a", 0, 0, 0], ["Rb", "9e", 0.5, 0, 0], ["Sm", "9d", 0.5, 0, 0.5], ["Np", "3b", 0, 0, 0.5], ["S", "6c", 0, 0, 0.2326], ["S", "18h", 0.1673, 0.8327, 0.5657]], "relaxed_in": "r²SCAN+rVV10", "starting_structure": "a calculated one from the Alexandria database"}, "ground_state": {"method": "r²SCAN+rVV10", "program": "our DFT code", "energy_above_hull_meV_per_atom": 0}, "notes_on_the_results": {"notes": ["By their coarse meshes of k-points, the list's energies can be several meV off.", "The magnetic order is undecided, since the lowest states are too close to rank with confidence. One of them has opposed spins and no net moment, and the values are for another.", "This is the lowest state found from five collinear starts. The list's distances and energies, per Np, are from rougher runs with fewer k-points, on the structure relaxed from parallel spins. With the full k-points, and relaxed only where that promised a gain, the best other state lies within 0.1 meV per Np of it. The gap depends on the order: in r²SCAN+rVV10 and on the same k-points, another state, with opposed spins and no net moment, has a gap that is 0.08 eV wider. The list leaves out further states, from +11.4 up.", "The ground state's band edges weren't searched for again with spin–orbit coupling, so its gap with that may be too wide."]}}